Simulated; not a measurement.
{"formula": "RbCuPS4", "space_group": "I4/mcm", "property": "orbital make-up of the electronic states", "method": {"name": "r²SCAN+rVV10, with Löwdin's projections of the states", "program": "our DFT code", "known_error": "In our tests on 61 crystals, our DFT code and VASP agreed within 0.05 eV on a centre and 1 point on a share nine times in ten, but another choice of orbitals often changes a share by 10 to 60% of itself, and typically moves a centre by 0.1 eV, or by 0.3 for an early metal's d and 0.7 for a metal's p."}, "notes": ["Our DFT code projects the states on free atoms' orbitals, made orthogonal by Löwdin's method, and our own script averages over energy, so counts and shares are approximate.", "A shell's centre is the mean energy of the middle 80% of its filled states, over all its element's atoms, and its marks are the means around their 10% and 90% points. Its count includes its share of the bonds, so a formally empty shell has one too.", "Energies are from the valence-band top, and states are counted down to −12 eV, or −17 for Rb 4p, P 3p and S 3p. A shell may have gaps between its marks, so its centre is a mean and needn't be a level. Weight in a distant band can pull a mark far out, and the centre too.", "The shares of the highest filled and the lowest empty state are means over any states that are degenerate with them. Those within 0.3 eV can differ, since a flatter band nearby can outweigh that state.", "The rest of the states lies in shells that aren't named, such as most elements' outer s, or in no orbital, as between the atoms. Most metals' empty p shells aren't projected on, so their neighbours' counts and shares take in part of that weight.", "These states are calculated without spin–orbit coupling, which would split Rb 4p.", "The remaining notes are on the crystal's structure and ground state.", "Without a U, the gap in r²SCAN+rVV10 of a compound with moments on an open d shell can be several times too narrow.", "r²SCAN+rVV10 can choose the wrong magnetic order, or give one to a crystal that really has none."], "structure": {"cell": {"a": 8.111, "c": 12.01}, "sites": [["Rb", "4a", 0, 0, 0.25], ["Cu", "4d", 0, 0.5, 0], ["P", "4b", 0, 0.5, 0.25], ["S", "16l", 0.1368, 0.6368, 0.1402]], "relaxed_in": "r²SCAN+rVV10", "starting_structure": "a calculated one from the Open Quantum Materials Database"}, "values": {"filled_shells": {"Rb 4p": {"electrons_per_atom": 6.0, "centre_eV": -10.63, "lower_mark_eV": -10.7, "upper_mark_eV": -10.6}, "Cu 3d": {"electrons_per_atom": 9.5, "centre_eV": -2.84, "lower_mark_eV": -4.3, "upper_mark_eV": -1.6}, "P 3p": {"electrons_per_atom": 2.8, "centre_eV": null, "lower_mark_eV": null, "upper_mark_eV": -4.9}, "S 3p": {"electrons_per_atom": 4.7, "centre_eV": -3.18, "lower_mark_eV": -6.4, "upper_mark_eV": -1.2}}, "shares_within_0.3_eV_of_the_valence_band_top_percent": {"S 3p": 72, "Cu 3d": 23, "P 3p": 1, "the rest": 4}, "shares_within_0.3_eV_of_the_conduction_band_bottom_percent": {"S 3p": 59, "Cu 3d": 34, "P 3p": 1, "the rest": 6}, "shares_of_the_highest_filled_state_percent": {"S 3p": 75, "Cu 3d": 21, "P 3p": 1, "the rest": 4}, "shares_of_the_lowest_empty_state_percent": {"S 3p": 56, "Cu 3d": 36, "P 3p": 1, "the rest": 7}}, "ground_state": {"method": "r²SCAN+rVV10", "program": "our DFT code", "energy_above_hull_meV_per_atom": 30, "magnetic_order": "antiferromagnetic"}, "notes_on_the_results": {"notes": ["Part of P 3p lies far down, among the s bands, which pull its lower mark down to −13.9 eV, and can pull its centre too, which comes out at −8.44 eV, so neither is given as a value.", "The highest energy at which Rb 4p holds most of the states is −10.50 eV, and the next band begins 1.15 eV above that."]}, "run_times": {"this_property": ["Our DFT code, r²SCAN+rVV10 single point with density of states (28 atoms, 48 k-points, 245-point k-mesh for the density of states, spin-polarised): 65 s on 16 vCPUs (Intel Xeon)."]}}